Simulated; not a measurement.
{"formula": "Li3BaTcN3", "space_group": "R-3", "property": "electric field gradients and quadrupole couplings", "method": {"name": "r²SCAN", "program": "dft", "known_error": "In our tests on 74 crystals, 83 quadrupole couplings of various elements lay typically 10% from the measured ones, and within 25% four times in five, though small ones can be far off."}, "notes": ["The gradients are for atoms at rest. Vzz is the tensor's principal value of largest size. A coupling is the size of eQVzz/h, for the isotope's tabulated quadrupole moment Q (Stone, IAEA, INDC(NDS)-0833, 2021)."], "structure": {"cell": {"a": 5.97, "c": 19.893}, "sites": [["Li", "18f", 0.0258, 0.3915, 0.3676], ["Ba", "6c", 0, 0, 0.163], ["Tc", "6c", 0, 0, 0.4375], ["N", "18f", 0.0045, 0.2956, 0.5959]], "relaxed_in": "r²SCAN", "starting_structure": "a guess, made by putting other elements into a structure that a learned potential had relaxed, and scaling its cell"}, "values": {"sites": {"Li": {"Vzz_1e21_V_per_m2": 0.118, "asymmetry": 0.71, "isotope": "7Li", "quadrupole_coupling_size_MHz": 0.114, "highest_NQR_line_MHz": 0.062}, "Ba": {"Vzz_1e21_V_per_m2": -15.3, "asymmetry": 0.0, "isotope": "137Ba", "quadrupole_coupling_size_MHz": 87.2, "highest_NQR_line_MHz": 43.6}, "Tc": {"Vzz_1e21_V_per_m2": -0.6, "asymmetry": 0.0, "isotope": "99Tc", "quadrupole_coupling_size_MHz": 1.88, "highest_NQR_line_MHz": 0.313}, "N": {"Vzz_1e21_V_per_m2": -2.6, "asymmetry": 0.07, "Vzz_axis": "at 66° to its shortest bond (to Tc)", "isotope": "14N", "quadrupole_coupling_size_MHz": 1.29, "highest_NQR_line_MHz": 0.986}}}, "ground_state": {"method": "r²SCAN", "program": "dft", "energy_above_hull_meV_per_atom": 0, "magnetic_order": "none"}, "notes_on_the_results": {"notes": ["Among the atoms of N, Vzz lies along 3 different directions.", "By Löwdin's projections, N's p orbital along the axis of Vzz holds 1.53 electrons, and the two across it 1.42 each on average. These counts move charge from anions to cations, so they compare only between sites with like neighbours, and to about 0.03 electron. In our tests an imbalance of under 0.2 electron followed the gradient poorly.", "The remaining notes are on the crystal's structure and ground state.", "At its size, the gap in r²SCAN is typically 20 to 40% too narrow, by our tests, and can be under half the real one."]}, "run_times": {"this_property": ["r²SCAN single point with electric field gradients (16 atoms, 200 k-points): 16 s on 4 vCPUs (Intel Xeon).", "r²SCAN single point (16 atoms, 200 k-points): 24 s on 4 vCPUs (Intel Xeon).", "Together these used 2.7 vCPU-minutes."]}}